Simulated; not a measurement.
{"formula": "YUS4", "space_group": "C2/m", "property": "band gap", "method": {"name": "HSE06, without phonons or spin–orbit coupling", "program": "dft", "known_error": "We have no test on such magnets, and in our tests on four magnetic dioxides of actinides HSE06 missed the measured gap by 0.3 eV on average."}, "notes": ["Whether the gap is direct is judged in the zone of the magnetic cell, which is twice as large as the crystal's primitive cell and folds its bands.", "Spin–orbit coupling, which is left out, splits a partly filled f shell, and may change this gap markedly.", "The remaining notes are on the crystal's structure and ground state.", "A partly filled 5f shell has several states in r²SCAN, and a calculation can end in one that is up to 0.1 eV per atom above the lowest, with another gap and another ranking of the magnetic orders.", "The ground state's moments on uranium are the spins alone, without the orbital moments that spin–orbit coupling brings. The real moments on uranium, and their order, may be quite different, or they may vanish.", "r²SCAN puts the filled 5f levels of uranium too high and the empty ones too low, so the real gap may be much wider than r²SCAN's.", "r²SCAN+rVV10 can choose the wrong magnetic order, or give one to a crystal that really has none."], "structure": {"cell": {"a": 11.694, "b": 4.034, "c": 6.851, "beta": 101.82}, "sites": [["Y", "2a", 0, 0, 0], ["U", "2d", 0, 0.5, 0.5], ["S", "4i", 0.1197, 0, 0.3893], ["S", "4i", 0.3803, 0, 0.1392]], "relaxed_in": "r²SCAN+rVV10", "starting_structure": "a calculated one from the Alexandria database"}, "values": {"band_gap_eV": 2.21, "gap_type": "indirect", "least_direct_gap_eV": 2.37, "band_gap_with_spin_orbit_eV": null}, "ground_state": {"method": "r²SCAN+rVV10", "program": "dft", "energy_above_hull_meV_per_atom": 75, "band_gap_eV": 1.11, "band_gap_with_spin_orbit_eV": 0.85, "magnetic_order": "antiferromagnetic"}, "notes_on_the_results": {"notes": ["HSE06 with spin–orbit coupling isn't set up here for magnets. The change that the coupling makes in r²SCAN+rVV10 would leave a gap of 1.95 eV, but what it does to this partly filled shell there needn't hold in HSE06."]}, "run_times": {"this_property": ["HSE06 single point with band energies, 2 runs (12 atoms, 24 k-points, bands at 5 k-points, spin-polarised): 6.7 to 10 min each on 16 vCPUs (Intel Xeon).", "PBEsol+U single point, 2 runs (12 atoms, 12 k-points, spin-polarised): 8 to 14 s each on 4 vCPUs (AMD EPYC).", "PBEsol+U search for the lowest filling of the orbitals (12 atoms, 12 k-points, spin-polarised, light settings): 11 s on 4 vCPUs (AMD EPYC).", "Together these used 4.5 vCPU-hours."]}}